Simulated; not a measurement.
{"material": "amorphous SiO₂/largely crystalline HfO₂ with an oxide layer of 75% Gd and 25% Ge", "family": "dipole layers between amorphous silica and largely crystalline hafnia", "design": {"dopant": "Ge", "codopant": "Gd", "share": 75}, "added_cations_1e14_per_cm2": {"Gd": 5.44, "Ge": 1.81}, "method": "Learned potentials made this structure. NEP89 quenched the two films, and PET-MAD relaxed them, and then, with every mass set to 25 u, melted the middle of the stack at 5000 K, held it at 3200 K for 4.5 ps, cooled it to 1400 K in 9 ps and then to 100 K, and relaxed it. r²SCAN in VASP at 420 eV (PAW, Γ point, dipole correction) then relaxed it for up to 12 steps, towards 0.12 eV/Å. Atoms tagged 0 stayed where the potentials put them, and those tagged 2 moved as one body. A threshold shift is the vacuum step of a blank, which is the same stack with a layer of HfO₂, less this stack's. The learned potential is poor for open 4f shells, so it melted Y in place of Gd, and only the DFT relaxation tells the two apart. There Gd is trivalent, with its 4f electrons held in the core, so their levels are left out of the gap. Our DFT code has no PAW file of Eu, Gd or Yb with 4f in the core, so VASP calculated these cells. The undoped ones are our DFT code's.", "check_against_measurements": "This method missed its check: for six elements, differences between mean shifts were 0.32 V off, where 0.25 was allowed and predicting no change gives 0.44. That supports a large change's direction, and not its size. The other quantities are unchecked. Measured with Gd alone, in other stacks: about −0.35 V from a cap of unknown dose, though +0.11 V without the gate's silicon overlayer (Caraveo-Frescas et al., Applied Physics Letters, 2012). No measured shift was compared for Ge.", "limits": "There is no silicon channel, gate metal or fixed charge, and the layer was put at the interface by hand. The potentials have no explicit long-range electrostatics. PET-MAD's energies favour large dipoles more than r²SCAN's do, so it probably exaggerates differences between layers. The slab's free faces can set its gap. The melt's height is fixed by an assumed volume for each oxide, which the added thickness mostly repeats.", "note": "This is one small glass. Its step scatters from glass to glass by 0.6 to 1.2 V, depending on the layer, so only the mean of many is a prediction. A state's shares are of its weight inside VASP's PAW spheres, and another division would give other shares.", "zero_of_the_shifts": "The blank only adds HfO₂ to HfO₂, which should shift nothing, yet its vacuum step lies 0.26 ± 0.05 V from that of the stack with no layer, for an unknown cause. So the zero of these shifts is unsure by about that much, and those from the blank were mostly more negative than the measured ones.", "threshold_shift_of_all_cells_V": {"mean": -0.382, "standard_error": 0.074, "cells": 127, "mean_from_the_stack_with_no_layer": -0.122}, "r2SCAN": {"vacuum_step_hafnia_less_silica_eV": -2.109, "slab_gap_eV": 3.945, "highest_filled_state_shares": {"Si": 0.01, "O": 0.96, "Hf": 0.0, "Gd": 0.03, "Ge": 0.0}, "lowest_empty_state_shares": {"Si": 0.0, "O": 0.26, "Hf": 0.51, "Gd": 0.09, "Ge": 0.14}, "threshold_shift_V": 0.583, "largest_force_left_eV_per_angstrom": 0.273, "dopants": {"Gd": {"effective_coordination_number": 5.19, "oxygen_bond_angstrom": 2.265, "share_of_its_oxygens_on_Si": 0.41, "share_of_its_oxygens_on_Hf": 0.52}, "Ge": {"effective_coordination_number": 4.08, "oxygen_bond_angstrom": 1.787, "share_of_its_oxygens_on_Si": 0.12, "share_of_its_oxygens_on_Hf": 0.62}}, "Si_O_Si_bridges": 42, "oxygens_on_one_Si": 12, "O_O_bonds": 0}, "structure_from_the_learned_potentials": {"cell_angstrom": [10.5, 10.5, 29.0], "elements": "Si Si O O Si O Si O Si Si O O O O O O Si O O Si O O Si O O O O O Si O O O O Si O O Si Si O O Si O Si Si O O Si Si O O O O O O Si O O O O O O O Si O O Si O Si Si O O Si O O O Hf Hf O Hf Hf O Hf Hf O O O O O O Hf O O O O O O O O O Hf Hf O O O Hf Hf O O O Hf O O O O Hf O Hf O O Hf Hf O Hf Hf Hf Hf O O O O O Hf O Hf O O O O O Hf O O O Hf Gd O O O Ge O Gd O Gd O O Gd O Gd O Gd O Ge O O O", "tags": "101011110001111000100001101100000001100111100011101010011100011000010001112212221112122122111221222121121112122221211122121121211122221121211122111111111111111111111", "positions_angstrom": [[0.523, 2.632, 12.552], [3.743, 7.962, 6.266], [2.45, 8.253, 14.629], [6.683, 7.696, 8.161], [0.147, 7.337, 12.291], [1.299, 8.079, 9.433], [7.994, 6.961, 14.02], [2.694, 5.645, 9.335], [7.82, 4.75, 7.319], [2.595, 2.684, 7.596], [5.491, 1.182, 6.432], [7.835, 8.59, 14.481], [4.863, 2.718, 14.094], [8.346, 6.062, 15.345], [6.584, 9.843, 10.096], [7.615, 5.301, 8.838], [2.109, 6.927, 8.576], [10.08, 1.79, 8.432], [5.956, 6.589, 10.584], [6.416, 6.373, 9.046], [4.412, 10.348, 8.394], [3.906, 3.559, 7.915], [4.159, 0.345, 6.858], [9.505, 7.009, 13.393], [4.984, 8.219, 12.571], [9.396, 4.462, 7.156], [8.36, 0.648, 14.935], [5.992, 0.146, 14.093], [6.806, 7.455, 6.549], [1.114, 6.364, 7.444], [6.284, 1.548, 8.929], [2.072, 2.208, 9.032], [2.573, 7.153, 5.414], [4.028, 4.717, 9.036], [5.128, 5.672, 8.383], [0.068, 2.678, 10.942], [10.178, 8.233, 9.663], [6.64, 1.864, 7.363], [7.368, 5.939, 6.294], [10.111, 3.433, 13.635], [1.21, 10.375, 12.099], [6.741, 6.357, 13.213], [7.85, 9.56, 11.045], [9.496, 8.738, 6.621], [3.752, 9.564, 5.966], [1.523, 3.654, 6.922], [7.585, 10.191, 13.945], [0.648, 1.753, 9.717], [4.412, 4.07, 10.445], [0.493, 5.216, 5.226], [7.578, 8.121, 11.717], [6.892, 3.44, 7.086], [0.403, 0.997, 13.033], [9.544, 8.254, 8.182], [1.056, 6.641, 5.852], [10.047, 7.037, 10.808], [9.284, 9.475, 10.287], [1.057, 0.369, 10.532], [3.296, 7.754, 7.83], [2.926, 1.389, 6.705], [8.011, 1.134, 6.966], [0.515, 8.916, 12.349], [5.197, 1.358, 14.951], [10.473, 7.84, 5.669], [5.292, 7.533, 5.934], [9.605, 1.288, 6.938], [10.063, 10.273, 6.556], [5.397, 0.386, 9.621], [0.107, 3.94, 6.218], [7.954, 8.522, 6.079], [10.096, 2.412, 5.83], [6.18, 7.335, 11.992], [5.614, 2.28, 20.05], [8.342, 9.285, 19.926], [1.78, 4.042, 21.957], [8.499, 0.541, 23.339], [6.801, 2.163, 18.284], [4.498, 7.546, 21.763], [3.253, 0.543, 23.348], [5.914, 2.292, 22.238], [5.612, 0.415, 18.292], [3.961, 9.366, 13.927], [1.548, 2.358, 18.253], [9.75, 4.045, 21.753], [2.912, 4.085, 17.818], [9.749, 0.544, 21.756], [4.549, 2.296, 23.715], [5.677, 9.197, 20.165], [4.498, 0.547, 21.76], [0.666, 5.793, 22.238], [3.045, 2.403, 19.86], [5.671, 7.633, 18.156], [0.352, 2.367, 20.016], [9.747, 7.544, 21.753], [1.779, 7.545, 21.958], [5.559, 3.922, 18.145], [9.797, 2.296, 23.713], [7.357, 9.294, 23.762], [7.356, 5.789, 23.767], [6.907, 9.308, 18.53], [5.913, 9.293, 22.24], [3.189, 9.218, 19.641], [3.109, 5.807, 19.838], [2.106, 2.293, 23.774], [9.554, 7.57, 19.667], [9.476, 0.558, 19.621], [3.148, 7.22, 17.629], [2.107, 9.294, 23.773], [0.356, 9.298, 20.013], [3.251, 7.543, 23.35], [7.028, 0.543, 21.947], [4.499, 4.05, 21.763], [1.778, 0.543, 21.96], [0.246, 0.707, 18.067], [0.666, 2.293, 22.242], [8.101, 0.461, 17.964], [6.849, 5.725, 18.283], [5.682, 5.757, 20.002], [9.798, 9.289, 23.713], [8.502, 7.539, 23.339], [9.417, 4.048, 19.603], [7.355, 2.29, 23.762], [4.125, 0.591, 19.623], [4.304, 7.56, 19.664], [0.665, 9.292, 22.241], [1.665, 5.761, 18.425], [7.029, 4.043, 21.948], [5.644, 5.772, 16.49], [3.837, 0.523, 15.155], [2.063, 3.032, 12.606], [7.025, 7.541, 21.955], [3.251, 4.043, 23.349], [9.797, 5.79, 23.71], [8.502, 4.04, 23.338], [0.426, 5.832, 20.119], [0.775, 2.6, 16.293], [4.548, 5.794, 23.725], [0.801, 6.036, 15.655], [2.105, 5.794, 23.769], [4.22, 4.009, 19.673], [0.41, 7.38, 18.098], [8.369, 5.822, 19.726], [4.55, 9.296, 23.719], [5.911, 5.791, 22.246], [10.276, 0.774, 15.733], [4.97, 8.458, 15.552], [8.219, 7.655, 17.91], [5.889, 2.072, 16.268], [4.442, 7.068, 16.34], [1.408, 6.417, 12.827], [4.515, 3.943, 16.08], [7.964, 10.485, 12.388], [9.704, 7.648, 16.223], [4.625, 0.903, 10.894], [2.827, 0.782, 18.014], [9.992, 4.25, 15.568], [8.068, 4.036, 17.845], [4.014, 2.643, 11.914], [0.285, 4.281, 18.111], [1.641, 9.395, 18.04], [0.413, 9.337, 16.151], [2.029, 6.597, 14.473], [8.307, 2.297, 19.739], [3.493, 5.838, 15.156], [2.721, 10.277, 12.611]]}, "structure_after_r2SCAN": {"cell_angstrom": [10.5, 10.5, 29.0], "elements": "Si Si O O Si O Si O Si Si O O O O O O Si O O Si O O Si O O O O O Si O O O O Si O O Si Si O O Si O Si Si O O Si Si O O O O O O Si O O O O O O O Si O O Si O Si Si O O Si O O O Hf Hf O Hf Hf O Hf Hf O O O O O O Hf O O O O O O O O O Hf Hf O O O Hf Hf O O O Hf O O O O Hf O Hf O O Hf Hf O Hf Hf Hf Hf O O O O O Hf O Hf O O O O O Hf O O O Hf Gd O O O Ge O Gd O Gd O O Gd O Gd O Gd O Ge O O O", "tags": "101011110001111000100001101100000001100111100011101010011100011000010001112212221112122122111221222121121112122221211122121121211122221121211122111111111111111111111", "positions_angstrom": [[0.46, 2.658, 12.462], [3.743, 7.962, 6.266], [2.44, 8.304, 14.312], [6.683, 7.696, 8.161], [0.101, 7.301, 12.205], [1.302, 8.056, 9.46], [7.921, 6.946, 13.923], [2.691, 5.638, 9.327], [7.82, 4.75, 7.319], [2.595, 2.684, 7.596], [5.491, 1.182, 6.432], [7.753, 8.56, 14.399], [4.963, 2.799, 13.901], [8.287, 6.072, 15.245], [6.635, 9.835, 10.058], [7.615, 5.301, 8.838], [2.109, 6.927, 8.576], [10.08, 1.79, 8.432], [5.92, 6.612, 10.554], [6.416, 6.373, 9.046], [4.412, 10.348, 8.394], [3.906, 3.559, 7.915], [4.159, 0.345, 6.858], [9.457, 7.051, 13.335], [4.984, 8.315, 12.444], [9.396, 4.462, 7.156], [8.643, 0.444, 14.932], [6.14, 0.227, 14.061], [6.806, 7.455, 6.549], [1.114, 6.364, 7.444], [6.284, 1.548, 8.929], [2.072, 2.208, 9.032], [2.573, 7.153, 5.414], [4.028, 4.717, 9.036], [5.128, 5.672, 8.383], [0.05, 2.705, 10.867], [10.177, 8.212, 9.641], [6.64, 1.864, 7.363], [7.368, 5.939, 6.294], [9.981, 3.243, 13.623], [1.206, 10.318, 11.906], [6.664, 6.353, 13.123], [7.881, 9.561, 11.021], [9.496, 8.738, 6.621], [3.752, 9.564, 5.966], [1.523, 3.654, 6.922], [7.689, 10.187, 13.922], [0.639, 1.764, 9.664], [4.411, 4.07, 10.441], [0.493, 5.216, 5.226], [7.58, 8.119, 11.686], [6.892, 3.44, 7.086], [0.392, 0.969, 12.8], [9.544, 8.254, 8.182], [1.056, 6.641, 5.852], [9.981, 6.987, 10.741], [9.31, 9.463, 10.276], [1.025, 0.337, 10.379], [3.296, 7.754, 7.83], [2.926, 1.389, 6.705], [8.011, 1.134, 6.966], [0.517, 8.877, 12.238], [5.266, 1.438, 14.769], [10.473, 7.84, 5.669], [5.292, 7.533, 5.934], [9.605, 1.288, 6.938], [10.063, 10.273, 6.556], [5.424, 0.356, 9.604], [0.107, 3.94, 6.218], [7.954, 8.522, 6.079], [10.096, 2.412, 5.83], [6.155, 7.376, 11.922], [5.479, 2.38, 19.779], [8.23, 9.379, 19.662], [1.628, 4.148, 21.645], [8.347, 0.647, 23.027], [6.686, 2.241, 18.058], [4.346, 7.653, 21.452], [3.101, 0.649, 23.036], [5.762, 2.399, 21.926], [5.464, 0.507, 18.029], [3.952, 9.427, 13.749], [1.447, 2.447, 18.005], [9.598, 4.152, 21.441], [2.808, 4.222, 17.601], [9.597, 0.65, 21.445], [4.397, 2.403, 23.403], [5.578, 9.246, 19.876], [4.346, 0.653, 21.449], [0.514, 5.899, 21.927], [2.934, 2.524, 19.587], [5.5, 7.729, 17.834], [0.227, 2.479, 19.747], [9.596, 7.651, 21.442], [1.627, 7.651, 21.647], [5.468, 4.031, 17.901], [9.645, 2.402, 23.401], [7.205, 9.4, 23.451], [7.204, 5.895, 23.456], [6.787, 9.409, 18.281], [5.762, 9.399, 21.929], [3.109, 9.344, 19.401], [2.965, 5.931, 19.556], [1.954, 2.4, 23.462], [9.394, 7.678, 19.383], [9.357, 0.672, 19.317], [3.022, 7.325, 17.384], [1.955, 9.4, 23.461], [0.217, 9.42, 19.742], [3.099, 7.65, 23.038], [6.876, 0.649, 21.635], [4.347, 4.157, 21.451], [1.626, 0.65, 21.648], [0.119, 0.845, 17.771], [0.514, 2.399, 21.93], [7.922, 0.561, 17.816], [6.76, 5.794, 17.996], [5.548, 5.887, 19.705], [9.646, 9.396, 23.401], [8.35, 7.646, 23.028], [9.314, 4.154, 19.323], [7.203, 2.397, 23.45], [3.998, 0.72, 19.339], [4.159, 7.659, 19.383], [0.513, 9.399, 21.93], [1.531, 5.88, 18.122], [6.877, 4.15, 21.636], [5.614, 5.854, 16.219], [3.854, 0.658, 14.873], [1.979, 3.088, 12.642], [6.873, 7.647, 21.643], [3.099, 4.149, 23.038], [9.645, 5.897, 23.398], [8.35, 4.147, 23.026], [0.295, 5.914, 19.82], [0.93, 2.736, 16.057], [4.396, 5.9, 23.413], [0.756, 6.132, 15.58], [1.953, 5.9, 23.458], [4.08, 4.146, 19.38], [0.254, 7.502, 17.86], [8.25, 5.914, 19.432], [4.398, 9.402, 23.407], [5.759, 5.897, 21.934], [10.733, 0.906, 15.104], [4.91, 8.578, 15.353], [8.066, 7.779, 17.663], [5.924, 2.168, 16.08], [4.433, 7.191, 16.199], [1.325, 6.345, 12.736], [4.415, 4.019, 15.816], [8.05, 10.475, 12.362], [9.622, 7.881, 15.943], [4.674, 0.822, 10.912], [2.73, 0.907, 17.738], [9.847, 4.299, 15.546], [7.997, 4.134, 17.541], [3.949, 2.591, 11.862], [0.166, 4.372, 17.823], [1.529, 9.502, 17.819], [0.553, 9.426, 15.833], [1.974, 6.647, 14.354], [8.205, 2.436, 19.469], [3.456, 5.928, 14.988], [2.695, 10.34, 12.461]]}, "run_times": ["melt and quench of 2 cells with the learned potential PET-MAD, 64 runs (165 atoms): 3,140 to 6,475 s each on 4 vCPUs (AMD EPYC, Intel Xeon).", "r²SCAN relaxation in VASP, 128 runs (165 atoms): 1,196 to 7,557 s each on 16 vCPUs (AMD EPYC, Intel Xeon).", "HSE06 single point in VASP, 4 runs (165 atoms): 1,632 to 2,377 s each on 16 vCPUs (AMD EPYC)."]}